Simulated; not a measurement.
{"formula": "C6H2O2N2Cl2", "space_group": "P-1", "property": "effective masses", "method": {"name": "r²SCAN+rVV10 without spin–orbit coupling or phonons, as the bare bands' conductivity masses, averaged over each edge's carriers at 300 K", "program": "The DFT code and BoltzTraP2 26.3.1"}, "notes": ["A carrier's mass is the harmonic mean over directions.", "The distance to the next band is the least at one k-point, among the states within 0.1 eV of the edge.", "Coordinates of k are in the reciprocal axes of the conventional cell."], "caution": "Some of these results are doubtful; see the notes after them.", "values": {"electron_mass_mₑ": 2.7, "electron_masses_by_direction_mₑ": {"at 10° from [111]": 1.6, "at 27° from [10−1]": 3.2, "at 15° from [1−11]": 6.6}, "electron_density_of_states_mass_mₑ": 3.1, "effective_density_of_conduction_states_at_300_K_per_cm3": 1.3e+20, "conduction_bottom_at": "zone-boundary point k = (0, 0.5, 0)", "distance_to_the_next_conduction_band_eV": 0.14, "hole_mass_mₑ": 6.7, "hole_masses_by_direction_mₑ": {"at 17° from [111]": 4.1, "at 13° from [10−1]": 6.9, "at 18° from [01−1]": 18}, "hole_density_of_states_mass_mₑ": 9.1, "effective_density_of_valence_states_at_300_K_per_cm3": 6.9e+20, "valence_top_at": "near k = (−0.38, 0.56, 0.23)", "distance_to_the_next_valence_band_eV": 0.02}, "structure": {"cell": {"a": 7.157, "b": 7.551, "c": 8.102, "alpha": 91.95, "beta": 110.02, "gamma": 115.98}, "sites": [["C", "2i", 0.0273, 0.2639, 0.3944], ["C", "2i", 0.0364, 0.2873, 0.0921], ["C", "2i", 0.1273, 0.3677, 0.2801], ["C", "2i", 0.1619, 0.9202, 0.6838], ["C", "2i", 0.1637, 0.9014, 0.9843], ["C", "2i", 0.2562, 0.0016, 0.8718], ["H", "2i", 0.2449, 1.0059, 0.602], ["H", "2i", 0.4068, 0.1473, 0.9265], ["O", "2i", 0.3313, 0.5699, 0.1434], ["O", "2i", 0.4527, 0.6774, 0.4491], ["N", "2i", 0.1594, 0.4081, 0.0126], ["N", "2i", 0.3115, 0.5456, 0.3165], ["Cl", "2i", 0.1357, 0.3653, 0.6197], ["Cl", "2i", 0.2828, 0.9959, 0.2121]], "relaxed_in": "r²SCAN+rVV10", "starting_structure": "a measured one from the Crystallography Open Database"}, "ground_state": {"method": "r²SCAN+rVV10", "program": "dft", "energy_above_hull_meV_per_atom": 544, "magnetic_order": "none"}, "notes_on_the_results": {"notes": ["The remaining notes are on the crystal's structure and ground state.", "In our tests on crystals of molecules, so narrow a gap in r²SCAN+rVV10 was typically 25 to 40% narrower than HSE06's, which may itself be too narrow."], "on_the_method": {"known_error": "We have no test on crystals of molecules or on bands as narrow as its holes', whose masses depend strongly on the functional, and whose real carriers often hop as small polarons."}}, "run_times": {"this_property": ["r²SCAN+rVV10 single point with band energies, 5 runs (28 atoms, 36 k-points): from 5 s (bands at 1 k-point) to 22 s (bands at 320 k-points) on 16 vCPUs, summing to 79 s.", "BoltzTraP2, band interpolation and Boltzmann transport (28 atoms, 4 bands, 358 irreducible k-points): 4 s on 4 vCPUs (AMD EPYC).", "Together these used 21 vCPU-minutes."]}}